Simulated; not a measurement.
{"formula": "MgMn2AsO4", "space_group": "C2/c", "property": "magnetic moments under pressure", "method": {"name": "r²SCAN+U (U = 1.7 eV on Mn), from cells of slightly less and more volume with the shape and atoms relaxed, at 0 K", "program": "dft", "known_error": "In our tests of r²SCAN on three strongly magnetic metals, the net moment's fall with pressure was within 12% of the measured one in two of them, but three times too small in YFe₂, and in 29 crystals whose d ln m/d ln V was 1 or more, another meta-GGA found no magnetic order in half, and typically differed by a factor of two in the rest."}, "notes": ["The remaining notes are on the crystal's structure and ground state.", "r²SCAN+U can choose the wrong magnetic order, or give one to a crystal that really has none."], "caution": "Some of these results are doubtful; see the notes after them.", "values": {"log_moment_slope_with_log_volume": 0.14, "hydrostatic_bulk_modulus_GPa": 116}, "structure": {"cell": {"a": 8.346, "b": 8.669, "c": 6.262, "beta": 125.02}, "sites": [["Mg", "4c", 0.25, 0.25, 0], ["Mn", "4a", 0, 0, 0], ["Mn", "4d", 0.25, 0.25, 0.5], ["As", "4b", 0, 0.5, 0], ["O", "8f", 0.001, 0.2536, -0.0042], ["O", "8f", 0.2098, 0.0096, 0.9025]], "relaxed_in": "r²SCAN+U (U = 1.7 eV on Mn)", "starting_structure": "a calculated one from the Alexandria database"}, "ground_state": {"method": "r²SCAN+U", "program": "dft", "energy_above_hull_meV_per_atom": 378, "magnetic_order": "antiferromagnetic"}, "notes_on_the_results": {"notes": ["With 2% less and more volume (steps of 0.02 in ln V), and the shape and atoms relaxed, in the same magnetic order, the pressure changes by +2.44 and −2.20 GPa, which is a bulk modulus of 116 GPa. Each 1% of volume changes a by 0.04%, b by 0.24% and c by 0.49%, and the angles too.", "The integral of the spin density's size, which is 1.22 μB per atom, changes by −0.27% when squeezed and by +0.29% when stretched, so d ln m/d ln V is 0.14.", "Its elastic constants didn't settle whether the structure is mechanically stable, and these results are for it with its symmetry kept.", "The remaining notes are on the crystal's structure and ground state.", "The crystal comes out as a metal with its U, which suits insulators: a U favours moments, and an order of charges or orbitals that would open a gap can be missed."]}, "run_times": {"this_property": ["r²SCAN+U relaxation in a fixed cell, 7 runs (16 atoms, 6×6×6 k-mesh, spin-polarised): from 45 s (3 steps) to 64 s (4 steps) on 16 vCPUs (AMD EPYC), summing to 6.3 min."]}}